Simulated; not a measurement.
{"formula": "BaCa6O(AsO4)4", "space_group": "R-3m", "property": "spin–orbit splittings at the band edges", "method": {"name": "r²SCAN with spin–orbit coupling", "program": "dft", "known_error": "In our tests on 11 semiconductors with no atom heavier than tellurium, r²SCAN's split-off energies were typically 5% under the measured ones (in Carrier and Wei, arXiv:cond-mat/0403409), while its gaps are usually too narrow, and its spin splittings have had only one test against measurement (Sakano et al., arXiv:1205.3005)."}, "notes": ["The bands, and so the gap, were made self-consistent with spin–orbit coupling, with no atom moved.", "The crystal has an inversion, which with time reversal keeps every level twofold, so no band's spins are split.", "The remaining notes are on the crystal's structure and ground state.", "The gap in r²SCAN is typically 20 to 30% too narrow, by our tests."], "structure": {"cell": {"a": 7.249, "c": 25.952}, "sites": [["Ba", "3a", 0, 0, 0], ["Ca", "18h", 0.1535, 0.8465, 0.4373], ["As", "6c", 0, 0, 0.1343], ["As", "6c", 0, 0, 0.3171], ["O", "3b", 0, 0, 0.5], ["O", "6c", 0, 0, 0.1995], ["O", "6c", 0, 0, 0.383], ["O", "18h", 0.1252, 0.8748, 0.707], ["O", "18h", 0.1277, 0.8723, 0.116]], "relaxed_in": "r²SCAN", "starting_structure": "a guess, made by putting other elements into another crystal's structure, and relaxing or resizing it with learned potentials"}, "values": {"r²SCAN_gap_without_the_coupling_eV": 3.5, "r²SCAN_gap_with_the_coupling_eV": 3.49, "valence_top_at": "Γ", "conduction_bottom_at": "Γ", "valence_spin_splitting_meV": 0, "valence_spin_splitting_coefficient_α_eV_Å": 0, "conduction_spin_splitting_meV": 0, "conduction_spin_splitting_coefficient_α_eV_Å": 0}, "ground_state": {"method": "r²SCAN", "program": "dft", "energy_above_hull_meV_per_atom": 0, "magnetic_order": "none"}, "notes_on_the_results": {"notes": ["Without the coupling, neither edge is a threefold level that lies clear of the other bands, so no split-off energy is given."]}, "run_times": {"this_property": ["r²SCAN+SOC single point with band energies (28 atoms, 25 k-points, with a search for the band edges over many further k-points): 21 s on 16 vCPUs (AMD EPYC)."]}}